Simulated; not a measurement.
{"formula": "C16H28O2S2Si4", "space_group": "P-1", "property": "relaxed structure and formation energy", "method": {"name": "r²SCAN+rVV10", "program": "dft", "known_error": "On molecular and organic crystals with hydrogen in our tests, none with a Hubbard U, it put 14 formation energies 0.1 eV per atom below their measured enthalpies, and made volumes 5% too small, on average. Its competing phases and elements may have used any of our builds. Put on one zero, their energies agreed within 0.13 meV per atom in nine of ten, but about one magnetic run in fifty ended in another state."}, "notes": ["A learned potential took the relaxation's first steps, and DFT finished it. No distortion of lower symmetry was looked for, except any that an order of spins or orbitals brings, so the crystal may be unstable against one.", "The hull is built from a list of measured and predicted phases of these elements, in the same method. Most of those were relaxed by a learned potential and then loosely by DFT, which in a few left the potential's cell as it was.", "The formation energy leaves out zero-point energy, which matters with so much hydrogen.", "The cohesive energy is relative to free atoms, and not to free molecules.", "An organic compound can lie far above the hull and still keep, since its bonds change only over high barriers.", "The groups are judged by their atoms' distances, and leave out bonds to metals.", "A label such as H1 counts that element's sites, in the structure's order.", "Our list of phases has no other structure of this formula, so none was compared.", "In a crystal of molecules, the gap in r²SCAN+rVV10 was typically 35 to 45% narrower than by G₀W₀ in our tests."], "values": {"formation_energy_eV_per_atom": -0.299, "energy_above_hull_meV_per_atom": 119, "cohesive_energy_eV_per_atom": 4.53, "band_gap_eV": 4.02, "gap_is_direct": true, "least_direct_gap_eV": 4.02, "density_g_per_cm3": 1.32, "volume_Å3_per_atom": 10.41, "magnetic_order": "none", "covalent_groups_of_non_metals_per_formula_unit": {"C16H28O2S2Si4": 1}, "dimensions_of_bonding": 0, "is_polar": false, "nearest_neighbours_Å": {"H–C": 1.08, "C–C": 1.38, "Si–O": 1.64, "C–S": 1.72}, "neighbours": {"H1, H2, H3, H4, H5, H6, H7, H8, H9, H10, H11, H12, H13 and H14": "1 C at 1.08 to 1.09 Å", "Si1 and Si2": "1 O at 1.64 to 1.65 Å and 3 C at 1.85 to 1.86 Å [SiOC₃ tetrahedron, angles 106 to 114°]", "C1, C4, C5 and C7": "3 H at 1.09 Å and 1 Si at 1.85 to 1.86 Å", "C2 and C3": "1 H at 1.08 Å and 2 C at 1.38 to 1.41 Å (C–C–C 114°)", "C6 and C8": "1 C at 1.38 Å, 1 S at 1.72 Å and 1 Si at 1.86 Å", "O": "2 Si at 1.64 and 1.65 Å (143° apart)", "S": "2 C at 1.72 Å (95° apart)"}, "shortest_distances_of_other_pairs_Å": {"Si–Si": 3.12}, "lowest_mixture_of_other_formulas": [{"formula": "CH4", "space_group": "I-43m", "share_of_atoms": 0.673, "formation_energy_eV_per_atom": -0.258, "structure_is_from": "the Materials Project"}, {"formula": "C", "share_of_atoms": 0.135}, {"formula": "SiC", "space_group": "P6_3mc", "share_of_atoms": 0.077, "formation_energy_eV_per_atom": -0.324, "structure_is_from": "the Materials Project"}, {"formula": "SiO2", "space_group": "P3_221", "share_of_atoms": 0.058, "formation_energy_eV_per_atom": -3.055, "structure_is_from": "the Materials Project"}, {"formula": "SiS2", "space_group": "P2_1/c", "share_of_atoms": 0.058, "formation_energy_eV_per_atom": -0.753, "structure_is_from": "the Materials Project"}], "energy_above_that_mixture_meV_per_atom": 119}, "structure": {"cell": {"a": 6.631, "b": 8.067, "c": 11.296, "alpha": 73.63, "beta": 72.96, "gamma": 73.69}, "sites": [["H", "2i", -0.0198, 0.2994, 0.3584], ["H", "2i", 0.0033, 0.3437, 0.5699], ["H", "2i", 0.0733, 0.3712, 0.7774], ["H", "2i", 0.1312, 0.2156, 0.2225], ["H", "2i", 0.1282, 0.0775, 0.3755], ["H", "2i", 0.1325, 0.8929, 0.2128], ["H", "2i", 0.1889, 0.5136, 0.9218], ["H", "2i", 0.1932, 0.8426, 0.0623], ["H", "2i", 0.2125, 0.2853, 0.9889], ["H", "2i", 0.2365, 0.7895, 0.746], ["H", "2i", 0.3402, 0.9745, 0.0906], ["H", "2i", 0.3612, 0.8472, 0.8427], ["H", "2i", 0.3554, 0.4078, 0.0299], ["H", "2i", 0.3443, 0.9813, 0.6909], ["Si", "2i", 0.366, 0.2885, 0.3241], ["Si", "2i", 0.4665, 0.6592, 0.1828], ["C", "2i", 0.1297, 0.2123, 0.3201], ["C", "2i", 0.1637, 0.325, 0.5841], ["C", "2i", 0.202, 0.3401, 0.6968], ["C", "2i", 0.2644, 0.8606, 0.1326], ["C", "2i", 0.302, 0.3914, 0.9519], ["C", "2i", 0.3495, 0.2882, 0.4918], ["C", "2i", 0.37, 0.8447, 0.745], ["C", "2i", 0.4184, 0.3139, 0.6938], ["O", "2i", 0.3411, 0.4946, 0.2412], ["S", "2i", 0.4308, 0.7303, 0.4504]], "relaxed_in": "r²SCAN+rVV10", "before_relaxation": {"source": "a measured one from the Crystallography Open Database", "space_group": "P-1", "cell": {"a": 6.741, "b": 8.274, "c": 11.44, "alpha": 72.94, "beta": 72.98, "gamma": 73.38}, "sites": [["H", "2i", 0.0121, 0.2892, 0.3587], ["H", "2i", 0.0359, 0.3379, 0.5701], ["H", "2i", 0.0964, 0.3658, 0.7639], ["H", "2i", 0.1462, 0.2202, 0.2355], ["H", "2i", 0.1514, 0.0952, 0.3716], ["H", "2i", 0.1541, 0.8733, 0.2087], ["H", "2i", 0.2045, 0.496, 0.9206], ["H", "2i", 0.2079, 0.8305, 0.0737], ["H", "2i", 0.2308, 0.2923, 0.9798], ["H", "2i", 0.2515, 0.8015, 0.7304], ["H", "2i", 0.3347, 0.9499, 0.0977], ["H", "2i", 0.3563, 0.8344, 0.8277], ["H", "2i", 0.3571, 0.4005, 0.0161], ["H", "2i", 0.3592, 0.9642, 0.6926], ["Si", "2i", 0.3746, 0.2906, 0.3263], ["Si", "2i", 0.4696, 0.6552, 0.1851], ["C", "2i", 0.1439, 0.2149, 0.3226], ["C", "2i", 0.1736, 0.3257, 0.582], ["C", "2i", 0.2083, 0.3413, 0.6942], ["C", "2i", 0.2678, 0.8502, 0.1355], ["C", "2i", 0.304, 0.3886, 0.9486], ["C", "2i", 0.3559, 0.2915, 0.4921], ["C", "2i", 0.3678, 0.8431, 0.7387], ["C", "2i", 0.4196, 0.3174, 0.6925], ["O", "2i", 0.3528, 0.4912, 0.2427], ["S", "2i", 0.4286, 0.7251, 0.4497]]}}, "measured": ["Measured at 150 K: a = 6.741 Å, b = 8.274 Å, c = 11.440 Å, α = 72.94°, β = 72.98° and γ = 73.38° (New J. Chem., 2003; COD 7050507). The relaxed volume is 4.9% smaller. In the measured cell, the relaxed fractional coordinates put every atom but H within 0.12 Å of its measured place, and every H within 0.24 Å. A measured place of H is often rough, above all where it was found with X-rays, which hardly see H and put it too near the atom that it is bonded to."], "notes_on_the_results": {"notes": ["The strongest bonds, judged by their lengths, form separate H₂₈Si₄C₁₆O₂S₂ groups, and the shortest contact between those is H–H at 2.37 Å. Between atoms other than H it is C–O at 3.40 Å.", "The formation energy is relative to H₂ molecules, diamond Si, graphite, O₂ molecules and orthorhombic S₈.", "The SiS₂ in the mixture lies 7 meV per atom below a measured form, which is in space group Ibam (COD 1010272).", "No moments survive from a start with parallel spins.", "The band gap is direct, at the zone-boundary point k = (0.5, 0.5, 0). The conduction bands are as low at the zone-boundary point k = (0, 0.5, 0.5), to within 0.01 eV. Here k is in the reciprocal axes of the conventional cell."]}, "run_times": {"relaxation_and_ground_state": ["The learned potential PET-MAD, first guess at the structure, which DFT may not use (52 atoms): 37 s on 4 vCPUs (AMD EPYC).", "r²SCAN+rVV10 single point (52 atoms, 18 k-points, spin-polarised): 11 s on 16 vCPUs (AMD EPYC).", "r²SCAN+rVV10 relaxation, 2 runs (52 atoms): 22 s (90 k-points, 2 steps) and 32 s (18 k-points, 10 steps) on 16 vCPUs (AMD EPYC).", "r²SCAN+rVV10 single point with band energies, 3 runs (52 atoms, 18 k-points): from 9 s (bands at 15 k-points) to 20 s (bands at 111 k-points) on 16 vCPUs (AMD EPYC), summing to 44 s.", "Together these used 32 vCPU-minutes."]}}